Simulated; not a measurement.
{"formula": "Y5Cu", "space_group": "P4/mmm", "property": "a calculation that gave no result", "of": {"calculation": "the spins' linear response", "settings": {"transition": "Néel", "functional": "r2SCAN"}}, "method": {"name": "the spins' linear response, for the crystal as relaxed in r²SCAN", "program": "dft"}, "notes": ["The remaining notes are on the crystal's structure and ground state.", "r²SCAN can give a metal moments that are too large, or that the real one lacks, and can choose the wrong order."], "caution": "The crystal's structure or ground state is in some doubt; see the notes after the results.", "structure": {"cell": {"a": 3.553, "c": 13.918}, "sites": [["Y", "1a", 0, 0, 0], ["Y", "2g", 0, 0, 0.38], ["Y", "2h", 0.5, 0.5, 0.1869], ["Cu", "1d", 0.5, 0.5, 0.5]], "relaxed_in": "r²SCAN", "starting_structure": "a calculated one from the Alexandria database"}, "ground_state": {"method": "r²SCAN", "program": "dft", "energy_above_hull_meV_per_atom": 59, "magnetic_order": "antiferromagnetic"}, "notes_on_the_results": {"notes": ["The calculation in r²SCAN gave no ordering temperature. The response couldn't be completed, as happens where a moment dies on the finer mesh or the state is unstable, so there are no values.", "The remaining notes are on the crystal's structure and ground state.", "In its magnetic order, a distortion shifts atoms by up to 0.01 Å, which is averaged out in the structure that is given."]}, "run_times": {"this_calculation": ["r²SCAN single point (12 atoms, 40 k-points, spin-polarised, light settings): 45 s on 4 vCPUs (AMD EPYC).", "r²SCAN single point with exchange couplings, stopped by an error (12 atoms, 288 k-points, spin-polarised): 18 min on 16 vCPUs (AMD EPYC).", "Together these used 4.8 vCPU-hours."]}}